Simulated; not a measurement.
{"material": "Ga on InGaP₂(110)", "family": "semiconductors under one contact", "design": {"semiconductor": "InGaP2", "face": "(110)", "contact": "Ga"}, "name": "Ga on InGaP₂(110)", "semiconductor": "InGaP2", "semiconductor_face": "(110)", "contact": "Ga", "contact_structure": "α-gallium", "contact_space_group": "Cmce", "spin": "none, so any magnetic order is left out", "terminating_element": null, "segregated_element": null, "method": "Periodic cells of alternating semiconductor and contact, each with two interfaces and its own orientation of the contact, which takes the strain. The learned potential PET-MAD chose each cell's endings and arrangement. Our DFT code then relaxed all but the semiconductor's middle in r²SCAN (PAW, 480 eV). A barrier joins r²SCAN's Fermi level to the bulk's HSE06 band edges through the electrostatic potential in that middle, with spin–orbit coupling in the valence edge. It and the interface energy are means of the cell's two interfaces. The interface energy is against the bulk semiconductor and the strained contact, whose strain energy is the learned potential's, at the chemical potentials given, which are in the middle of any range that is left free, and against the pure element for any added atoms. That with no reservoir has each cell at the potentials that favour it least, of those that the two crystals allow with the difference between the two mixed elements held as given. A relaxation has settled once its forces are under 0.12 eV/Å and the next step promises under 0.03 eV, or once they are under 0.35 eV/Å and two steps have gained under 0.03 eV.", "check_against_measurements": {"summary": "The calculated electron barriers were compared with 84 published values, for cleanly laid metals and a few silicides on 16 semiconductors, and their difference between two semiconductors under one contact was 0.42 eV off (root mean square), or 0.38 eV without two partly finished cases. Diamond, SiC, GaN and ZnO were then set aside, as their barriers had been 0.6 to 1.2 eV off in separate checks of changing the contact, and on the other eleven it was 0.30 eV off, against 0.58 eV for predicting none, with barriers that were 0.16 eV too low on average, and nearly 0.4 eV on ZnS, ZnTe and CdTe. The difference between two contacts on one III–V crystal was worse than predicting none, and so was that between two nitrides or other such compounds on Si or Ge. On Ge, counting a later comparison, six of the seven contacts that were calculated under 0.35 eV measure 0.49 to 0.60. The ordered alloys, InAs, GaSb, AlSb, AlP, BP, BAs, BeTe, CdSe, the polar faces of CdS, compound contacts on any of these but Si and Ge, hole barriers, interface energies and the effect of changing the face are unchecked.", "properties": {"electron barrier": {"bar": "missed, with an error in a change of 0.42 eV, against a bar of 0.40 and 1.50 for predicting no change, once two partly finished cases are counted", "least_change_taken_as_resolved": "0.45 eV"}}, "failed": {"a barrier's change between two contacts on one III–V crystal": "an error in a change of 0.22 eV, against a bar of 0.40 and 0.17 for predicting no change", "a barrier's change between two nitrides or other such compounds on Si or Ge": "an error in a change of 0.36 eV, against a bar of 0.40 and 0.26 for predicting no change"}}, "notes": ["every interface is clean and at 0 K; the search lets the outer 3 to 4 Å of each crystal mix, which for a reactive metal can take up most or all of the contact, as that may be only 11 Å thick", "the search is short and can miss the lowest arrangement, and the barriers have no image lowering or band bending", "the k-mesh is shifted to leave out the zone's centre, so states at a band's very edge aren't sampled; a negative barrier means that the Fermi level lies in the band, and its size is rough", "VASP supplied the band edges' small steps from the k-mesh to the true extrema, and the spin–orbit shift", "the two mixed elements' chemical potentials differ as the energies of formation of InP and GaP do, or as nearly as the contact allows", "InGaP₂ is an ordered crystal, which stands for the alloy with equal parts"], "caution": "Some of these results are doubtful; see the notes after them.", "electron_barrier_eV": 0.98, "hole_barrier_eV": 0.76, "hse06_band_gap_eV": 1.73, "interface_energy_J_per_m2": 0.61, "interface_energy_with_no_reservoir_J_per_m2": 0.61, "values_are": "means over the cells", "cells_without_a_result": 0, "barrier_standard_error_eV": 0.07, "barrier_standard_error_is": "from the 0.14 eV by which such a contact's cells usually scatter", "chemical_potentials_against_the_elements_eV": {"In": 0.0, "Ga": 0.0, "P": -0.85}, "cells": [{"contact_face": "(010)", "contact_strains_percent": [-0.8, -5.0], "area_angstrom2": 114.3, "formula": "Ga133In35P76", "electron_barrier_eV": 0.96, "hole_barrier_eV": 0.77, "interface_energy_J_per_m2": 0.61, "rough_electron_barriers_at_the_semiconductors_upper_and_lower_faces_from_the_field_in_its_middle_eV": [0.88, 1.05], "k_mesh": [4, 2, 1], "largest_force_eV_per_angstrom": 0.076, "relaxation_settled": true, "thickest_mixed_layer_angstrom": 0.0, "contact_atoms": 93, "contact_atoms_over_3.6_angstrom_from_the_semiconductors": 71, "structure_from_the_learned_potential": {"lattice_angstrom": [[-8.004, 5.714, 0.0], [-4.002, -11.427, 0.0], [2.442, -3.815, 45.914]], "species": ["Ga", "Ga", "Ga", "Ga", "Ga", "Ga", "Ga", "Ga", "Ga", "Ga", "Ga", "Ga", "Ga", "Ga", "Ga", "Ga", "Ga", "Ga", "Ga", "Ga", "Ga", "Ga", "P", "P", "P", "P", "Ga", "Ga", "P", "Ga", "Ga", "Ga", "In", "In", "In", "In", "In", "P", "P", "P", "P", "P", "P", "P", "P", "P", "P", "Ga", "Ga", "Ga", "Ga", "Ga", "In", "In", "In", "In", "In", "P", "P", "P", "P", "P", "Ga", "P", "Ga", "P", "Ga", "P", "Ga", "P", "Ga", "P", "P", "In", "P", "In", "P", "In", "P", "In", "P", "In", "Ga", "P", "Ga", "P", "Ga", "P", "Ga", "P", "Ga", "P", "P", "In", "P", "In", "P", "In", "P", "In", "P", "In", "Ga", "P", "Ga", "P", "Ga", "P", "Ga", "P", "Ga", "P", "P", "In", "P", "In", "P", "In", "P", "In", "P", "In", "Ga", "P", "Ga", "P", "Ga", "P", "Ga", "P", "Ga", "P", "P", "P", "P", "P", "P", "In", "In", "In", "In", "In", "Ga", "Ga", "Ga", "Ga", "Ga", "P", "P", "P", "P", "P", "P", "P", "P", "P", "In", "P", "In", "In", "In", "In", "Ga", "Ga", "Ga", "P", "Ga", "Ga", "P", "P", "P", "P", "P", "Ga", "Ga", "Ga", "Ga", "Ga", "Ga", "Ga", "Ga", "Ga", "Ga", "Ga", "Ga", "Ga", "Ga", "Ga", "Ga", "Ga", "Ga", "Ga", "Ga", "Ga", "Ga", "Ga", "Ga", "Ga", "Ga", "Ga", "Ga", "Ga", "Ga", "Ga", "Ga", "Ga", "Ga", "Ga", "Ga", "Ga", "Ga", "Ga", "Ga", "Ga", "Ga", "Ga", "Ga", "Ga", "Ga", "Ga", "Ga", "Ga", "Ga", "Ga", "Ga", "Ga", "Ga", "Ga", "Ga", "Ga", "Ga", "Ga", "Ga", "Ga", "Ga", "Ga", "Ga", "Ga", "Ga", "Ga", "Ga", "Ga", "Ga", "Ga"], "cartesian_positions_angstrom": [[-6.977, -0.292, -17.98], [-8.677, -5.384, -17.772], [-3.26, -5.064, -17.753], [-3.813, 2.734, -17.758], [-1.631, 0.186, -17.676], [-3.744, -9.201, -17.539], [-9.998, -1.512, -17.649], [-8.241, 2.128, -17.824], [-5.861, -5.344, -17.689], [-4.334, 0.113, -17.866], [-4.746, -2.798, -17.634], [-6.352, 4.126, -17.578], [-5.914, 1.769, -16.506], [-2.118, -3.448, -16.103], [-9.521, -3.672, -16.186], [-6.69, -3.446, -16.093], [-4.415, -6.95, -16.158], [-0.43, -1.368, -16.063], [-5.87, -9.079, -16.084], [-7.283, -6.85, -16.017], [-8.085, -1.406, -15.972], [-3.383, -1.3, -16.01], [-2.016, -4.469, -14.011], [-5.96, 1.244, -14.184], [-9.982, -4.509, -14.039], [-6.019, -4.361, -14.012], [-4.033, -5.765, -14.004], [-8.006, -0.055, -13.963], [-1.95, 1.299, -13.998], [-8.0, 5.588, -13.957], [-3.945, -0.054, -13.969], [-7.943, -5.779, -13.867], [-2.007, -2.863, -12.04], [-9.998, -2.86, -12.074], [-6.0, -2.808, -12.017], [-5.987, 2.817, -12.13], [-5.966, -8.566, -12.001], [-3.991, -7.009, -11.986], [-8.009, -1.287, -11.952], [-7.983, 4.367, -11.948], [-3.981, -1.286, -11.956], [-7.992, -7.068, -11.922], [-10.0, -4.404, -10.037], [-1.999, -4.401, -10.014], [-5.998, -4.408, -10.031], [-5.998, 1.303, -10.062], [-1.979, 1.29, -10.008], [-3.994, -5.71, -9.985], [-8.008, 0.005, -9.966], [-7.984, 5.697, -9.967], [-3.992, 0.005, -9.97], [-8.004, -5.713, -9.966], [-5.995, 2.84, -8.03], [-2.001, -2.854, -8.006], [-5.999, -2.866, -8.014], [-10.003, -2.862, -8.016], [-5.994, -8.574, -8.009], [-3.997, -7.02, -7.998], [-7.992, 4.395, -7.985], [-7.998, -1.311, -7.989], [-4.004, -1.308, -7.99], [-8.0, -7.028, -7.989], [-8.004, -5.714, -6.003], [-6.003, 1.308, -6.003], [-8.004, 0.0, -6.003], [-10.005, -4.406, -6.003], [-4.002, -5.714, -6.003], [-2.001, 1.308, -6.003], [-4.002, 0.0, -6.003], [-6.003, -4.406, -6.003], [0.0, 0.0, -6.003], [-2.001, -4.406, -6.003], [-8.004, -7.021, -4.002], [-6.003, 2.857, -4.002], [-8.004, -1.308, -4.002], [-10.005, -2.857, -4.002], [-4.002, -7.021, -4.002], [-6.003, -8.57, -4.002], [-4.002, -1.308, -4.002], [-6.003, -2.857, -4.002], [-8.004, 4.406, -4.002], [-2.001, -2.857, -4.002], [-8.004, -5.714, -2.001], [-6.003, 1.308, -2.001], [-8.004, 0.0, -2.001], [-10.005, -4.406, -2.001], [-4.002, -5.714, -2.001], [-2.001, 1.308, -2.001], [-4.002, 0.0, -2.001], [-6.003, -4.406, -2.001], [0.0, 0.0, -2.001], [-2.001, -4.406, -2.001], [-8.004, -7.021, 0.0], [-6.003, 2.857, 0.0], [-8.004, -1.308, 0.0], [-10.005, -2.857, 0.0], [-4.002, -7.021, 0.0], [-6.003, -8.57, 0.0], [-4.002, -1.308, 0.0], [-6.003, -2.857, 0.0], [-8.004, 4.406, 0.0], [-2.001, -2.857, 0.0], [-8.004, -5.714, 2.001], [-6.003, 1.308, 2.001], [-8.004, 0.0, 2.001], [-10.005, -4.406, 2.001], [-4.002, -5.714, 2.001], [-2.001, 1.308, 2.001], [-4.002, 0.0, 2.001], [-6.003, -4.406, 2.001], [0.0, 0.0, 2.001], [-2.001, -4.406, 2.001], [-8.004, -7.021, 4.002], [-6.003, 2.857, 4.002], [-8.004, -1.308, 4.002], [-10.005, -2.857, 4.002], [-4.002, -7.021, 4.002], [-6.003, -8.57, 4.002], [-4.002, -1.308, 4.002], [-6.003, -2.857, 4.002], [-8.004, 4.406, 4.002], [-2.001, -2.857, 4.002], [-8.004, -5.714, 6.003], [-6.003, 1.308, 6.003], [-8.004, 0.0, 6.003], [-10.005, -4.406, 6.003], [-4.002, -5.714, 6.003], [-2.001, 1.308, 6.003], [-4.002, 0.0, 6.003], [-6.003, -4.406, 6.003], [0.0, 0.0, 6.003], [-2.001, -4.406, 6.003], [-3.998, -7.033, 7.983], [-8.009, 4.39, 7.984], [-8.006, -1.306, 7.99], [-8.007, -7.031, 8.001], [-4.011, -1.308, 8.001], [-6.01, -2.864, 8.01], [-10.002, -2.865, 8.01], [-6.005, -8.578, 8.013], [-2.012, -2.862, 8.015], [-6.003, 2.843, 8.026], [-3.993, -5.724, 9.962], [-8.006, 0.01, 9.969], [-8.02, 5.695, 9.967], [-8.019, -5.733, 10.001], [-4.012, -0.0, 9.991], [-6.001, -4.441, 10.0], [-10.018, -4.436, 10.002], [-2.01, 1.296, 10.02], [-2.005, -4.396, 10.038], [-6.01, 1.318, 10.065], [-7.989, -1.379, 11.896], [-4.002, -7.058, 11.93], [-8.025, 4.433, 11.989], [-8.03, -7.02, 12.022], [-5.971, -2.892, 11.998], [-4.01, -1.292, 12.0], [-10.006, -2.896, 12.011], [-6.035, -8.559, 12.014], [-2.003, -2.87, 12.087], [-6.038, 2.857, 12.112], [-7.975, -0.146, 13.878], [-4.006, -5.818, 13.927], [-8.021, 5.776, 13.938], [-5.959, -4.453, 14.011], [-7.997, -5.786, 14.056], [-4.055, -0.011, 14.01], [-9.972, -4.415, 14.05], [-1.98, -4.566, 14.033], [-2.068, 1.358, 14.061], [-6.094, 1.293, 14.161], [-7.856, -1.681, 15.749], [-5.854, -3.009, 15.852], [-9.828, -3.022, 15.948], [-0.373, -1.265, 15.933], [-3.557, -1.521, 15.917], [-3.932, -7.28, 15.928], [-1.764, -3.357, 16.012], [-7.018, 2.266, 16.167], [-6.012, -8.728, 16.002], [-7.722, -6.704, 16.353], [-2.245, 0.31, 17.363], [-4.056, -3.426, 17.724], [-5.835, 3.992, 17.766], [-6.1, -5.274, 17.7], [-9.525, -4.828, 17.756], [-7.844, -0.451, 17.76], [-3.93, -9.089, 17.772], [-3.648, -6.129, 18.099], [-3.625, 2.518, 17.996], [-5.906, 1.2, 18.156], [-7.917, 5.438, 18.22], [-9.635, 1.193, 18.232], [-4.391, -0.793, 18.334], [-7.567, -3.259, 18.392], [-6.913, -8.436, 20.355], [-4.874, -2.714, 20.213], [-0.832, -0.791, 20.449], [-9.033, -4.647, 20.341], [-2.919, -6.437, 20.461], [-6.847, 1.233, 20.446], [-3.243, 0.365, 20.319], [-5.421, -5.356, 20.227], [-1.279, -3.329, 20.36], [-9.405, -7.299, 20.322], [-3.41, -9.007, 20.283], [-7.309, -1.396, 20.247], [-5.325, -10.058, 21.927], [-3.367, -4.313, 21.847], [-7.318, 3.313, 21.993], [-7.386, -6.254, 21.832], [-9.31, -2.405, 21.8], [-5.299, -0.536, 21.833], [-4.952, -7.45, 21.889], [-2.916, -1.779, 21.894], [-10.89, -5.5, 21.973], [-6.939, -3.635, 21.756], [-8.864, 0.215, 21.89], [-4.822, 2.066, 21.981], [-1.996, 1.116, 24.342], [-4.035, -4.691, 24.208], [-7.908, 3.006, 24.368], [-7.902, -6.488, 24.299], [-9.907, -2.664, 24.226], [-5.93, -0.83, 24.214], [-2.373, -1.497, 24.306], [-4.42, -7.253, 24.343], [-8.307, 0.324, 24.321], [-4.429, 2.342, 24.436], [-10.342, -5.274, 24.418], [-6.421, -3.476, 24.216], [-0.444, -0.56, 25.884], [-2.28, -6.332, 25.789], [-6.441, 1.346, 25.929], [-6.384, -8.102, 25.896], [-8.295, -4.276, 25.809], [-4.504, -2.508, 25.787], [-3.962, -9.384, 25.821], [-2.046, -3.734, 25.592], [-5.958, 4.024, 25.954], [-5.859, -5.541, 26.087], [-7.693, -1.671, 26.099], [-4.038, 0.095, 25.842]]}, "structure_relaxed_in_r2scan": {"lattice_angstrom": [[-8.004, 5.714, 0.0], [-4.002, -11.427, 0.0], [2.392, -3.817, 45.938]], "species": ["Ga", "Ga", "Ga", "Ga", "Ga", "Ga", "Ga", "Ga", "Ga", "Ga", "Ga", "Ga", "Ga", "Ga", "Ga", "Ga", "Ga", "Ga", "Ga", "Ga", "Ga", "Ga", "P", "P", "P", "P", "Ga", "Ga", "P", "Ga", "Ga", "Ga", "In", "In", "In", "In", "In", "P", "P", "P", "P", "P", "P", "P", "P", "P", "P", "Ga", "Ga", "Ga", "Ga", "Ga", "In", "In", "In", "In", "In", "P", "P", "P", "P", "P", "Ga", "P", "Ga", "P", "Ga", "P", "Ga", "P", "Ga", "P", "P", "In", "P", "In", "P", "In", "P", "In", "P", "In", "Ga", "P", "Ga", "P", "Ga", "P", "Ga", "P", "Ga", "P", "P", "In", "P", "In", "P", "In", "P", "In", "P", "In", "Ga", "P", "Ga", "P", "Ga", "P", "Ga", "P", "Ga", "P", "P", "In", "P", "In", "P", "In", "P", "In", "P", "In", "Ga", "P", "Ga", "P", "Ga", "P", "Ga", "P", "Ga", "P", "P", "P", "P", "P", "P", "In", "In", "In", "In", "In", "Ga", "Ga", "Ga", "Ga", "Ga", "P", "P", "P", "P", "P", "P", "P", "P", "P", "In", "P", "In", "In", "In", "In", "Ga", "Ga", "Ga", "P", "Ga", "Ga", "P", "P", "P", "P", "P", "Ga", "Ga", "Ga", "Ga", "Ga", "Ga", "Ga", "Ga", "Ga", "Ga", "Ga", "Ga", "Ga", "Ga", "Ga", "Ga", "Ga", "Ga", "Ga", "Ga", "Ga", "Ga", "Ga", "Ga", "Ga", "Ga", "Ga", "Ga", "Ga", "Ga", "Ga", "Ga", "Ga", "Ga", "Ga", "Ga", "Ga", "Ga", "Ga", "Ga", "Ga", "Ga", "Ga", "Ga", "Ga", "Ga", "Ga", "Ga", "Ga", "Ga", "Ga", "Ga", "Ga", "Ga", "Ga", "Ga", "Ga", "Ga", "Ga", "Ga", "Ga", "Ga", "Ga", "Ga", "Ga", "Ga", "Ga", "Ga", "Ga", "Ga", "Ga"], "cartesian_positions_angstrom": [[-7.022, -0.193, -17.917], [-8.638, -5.295, -17.781], [-3.261, -5.036, -17.754], [-3.741, 2.652, -17.781], [-1.658, 0.122, -17.705], [-3.784, -9.205, -17.582], [-10.024, -1.516, -17.616], [-8.222, 2.239, -17.85], [-5.872, -5.37, -17.719], [-4.355, 0.103, -17.883], [-4.728, -2.777, -17.665], [-6.195, 4.103, -17.538], [-5.9, 1.756, -16.476], [-2.08, -3.44, -16.088], [-9.541, -3.652, -16.166], [-6.644, -3.46, -16.111], [-4.385, -6.933, -16.188], [-0.37, -1.364, -16.09], [-5.849, -9.083, -16.067], [-7.376, -6.88, -16.043], [-8.075, -1.438, -15.981], [-3.376, -1.296, -16.019], [-2.015, -4.482, -14.008], [-5.964, 1.243, -14.163], [-9.979, -4.51, -14.034], [-6.014, -4.375, -14.012], [-4.036, -5.787, -13.999], [-8.007, -0.081, -13.961], [-1.952, 1.292, -13.99], [-7.999, 5.583, -13.96], [-3.946, -0.065, -13.966], [-7.941, -5.787, -13.869], [-2.003, -2.87, -12.043], [-9.995, -2.868, -12.068], [-5.998, -2.82, -12.016], [-5.988, 2.821, -12.124], [-5.963, -8.567, -11.998], [-3.986, -7.02, -11.974], [-8.006, -1.306, -11.941], [-7.987, 4.363, -11.947], [-3.98, -1.305, -11.957], [-7.99, -7.074, -11.918], [-9.999, -4.407, -10.032], [-1.997, -4.404, -10.015], [-5.997, -4.412, -10.03], [-5.997, 1.302, -10.063], [-1.979, 1.287, -10.008], [-3.99, -5.713, -9.984], [-8.003, 0.001, -9.967], [-7.983, 5.693, -9.972], [-3.993, 0.001, -9.978], [-8.002, -5.716, -9.967], [-5.998, 2.84, -8.033], [-2.001, -2.857, -8.011], [-5.999, -2.866, -8.017], [-10.003, -2.862, -8.017], [-5.994, -8.575, -8.012], [-3.997, -7.022, -7.995], [-7.996, 4.394, -7.983], [-7.999, -1.314, -7.986], [-4.003, -1.308, -7.991], [-8.003, -7.03, -7.986], [-8.004, -5.714, -6.003], [-6.003, 1.308, -6.003], [-8.004, 0.0, -6.003], [-10.005, -4.406, -6.003], [-4.002, -5.714, -6.003], [-2.001, 1.308, -6.003], [-4.002, 0.0, -6.003], [-6.003, -4.406, -6.003], [0.0, 0.0, -6.003], [-2.001, -4.406, -6.003], [-8.004, -7.021, -4.002], [-6.003, 2.857, -4.002], [-8.004, -1.308, -4.002], [-10.005, -2.857, -4.002], [-4.002, -7.021, -4.002], [-6.003, -8.57, -4.002], [-4.002, -1.308, -4.002], [-6.003, -2.857, -4.002], [-8.004, 4.406, -4.002], [-2.001, -2.857, -4.002], [-8.004, -5.714, -2.001], [-6.003, 1.308, -2.001], [-8.004, 0.0, -2.001], [-10.005, -4.406, -2.001], [-4.002, -5.714, -2.001], [-2.001, 1.308, -2.001], [-4.002, 0.0, -2.001], [-6.003, -4.406, -2.001], [0.0, 0.0, -2.001], [-2.001, -4.406, -2.001], [-8.004, -7.021, 0.0], [-6.003, 2.857, 0.0], [-8.004, -1.308, 0.0], [-10.005, -2.857, 0.0], [-4.002, -7.021, 0.0], [-6.003, -8.57, 0.0], [-4.002, -1.308, 0.0], [-6.003, -2.857, 0.0], [-8.004, 4.406, 0.0], [-2.001, -2.857, 0.0], [-8.004, -5.714, 2.001], [-6.003, 1.308, 2.001], [-8.004, 0.0, 2.001], [-10.005, -4.406, 2.001], [-4.002, -5.714, 2.001], [-2.001, 1.308, 2.001], [-4.002, 0.0, 2.001], [-6.003, -4.406, 2.001], [0.0, 0.0, 2.001], [-2.001, -4.406, 2.001], [-8.004, -7.021, 4.002], [-6.003, 2.857, 4.002], [-8.004, -1.308, 4.002], [-10.005, -2.857, 4.002], [-4.002, -7.021, 4.002], [-6.003, -8.57, 4.002], [-4.002, -1.308, 4.002], [-6.003, -2.857, 4.002], [-8.004, 4.406, 4.002], [-2.001, -2.857, 4.002], [-8.004, -5.714, 6.003], [-6.003, 1.308, 6.003], [-8.004, 0.0, 6.003], [-10.005, -4.406, 6.003], [-4.002, -5.714, 6.003], [-2.001, 1.308, 6.003], [-4.002, 0.0, 6.003], [-6.003, -4.406, 6.003], [0.0, 0.0, 6.003], [-2.001, -4.406, 6.003], [-4.001, -7.036, 7.984], [-8.01, 4.39, 7.988], [-8.004, -1.31, 7.988], [-8.009, -7.028, 8.003], [-4.009, -1.31, 8.002], [-6.006, -2.865, 8.011], [-10.003, -2.867, 8.011], [-6.01, -8.579, 8.014], [-2.01, -2.866, 8.017], [-6.004, 2.843, 8.025], [-3.994, -5.727, 9.965], [-8.002, 0.01, 9.963], [-8.017, 5.69, 9.976], [-8.021, -5.736, 10.007], [-4.01, -0.005, 9.997], [-6.002, -4.441, 10.003], [-10.019, -4.433, 10.006], [-2.009, 1.294, 10.02], [-2.005, -4.401, 10.04], [-6.005, 1.319, 10.062], [-7.984, -1.387, 11.879], [-4.005, -7.069, 11.93], [-8.028, 4.427, 11.995], [-8.033, -7.03, 12.02], [-5.961, -2.891, 11.995], [-4.004, -1.293, 12.01], [-10.004, -2.894, 12.009], [-6.04, -8.568, 12.014], [-2.003, -2.871, 12.087], [-6.043, 2.853, 12.109], [-7.968, -0.156, 13.86], [-4.009, -5.818, 13.92], [-8.01, 5.758, 13.967], [-5.959, -4.457, 14.006], [-7.995, -5.797, 14.053], [-4.057, -0.029, 14.034], [-9.968, -4.414, 14.032], [-1.971, -4.577, 14.02], [-2.063, 1.346, 14.058], [-6.091, 1.288, 14.151], [-7.854, -1.675, 15.757], [-5.891, -3.055, 15.881], [-9.796, -3.056, 15.951], [-0.308, -1.288, 15.97], [-3.534, -1.53, 15.959], [-3.907, -7.293, 15.937], [-1.744, -3.362, 15.993], [-7.031, 2.179, 16.169], [-5.979, -8.759, 16.008], [-7.741, -6.71, 16.375], [-2.199, 0.316, 17.405], [-4.071, -3.416, 17.741], [-5.851, 3.965, 17.742], [-6.088, -5.308, 17.692], [-9.472, -4.843, 17.745], [-7.876, -0.319, 17.686], [-3.87, -9.085, 17.78], [-3.63, -6.132, 18.1], [-3.606, 2.558, 17.974], [-5.848, 1.219, 18.173], [-7.86, 5.482, 18.235], [-9.699, 1.239, 18.262], [-4.38, -0.804, 18.34], [-7.523, -3.264, 18.491], [-6.927, -8.437, 20.348], [-4.942, -2.669, 20.22], [-0.834, -0.774, 20.445], [-9.091, -4.637, 20.337], [-2.992, -6.426, 20.495], [-6.852, 1.255, 20.434], [-3.216, 0.375, 20.336], [-5.424, -5.294, 20.24], [-1.266, -3.302, 20.371], [-9.412, -7.29, 20.295], [-3.43, -8.955, 20.312], [-7.354, -1.326, 20.201], [-5.296, -10.047, 21.955], [-3.36, -4.265, 21.848], [-7.306, 3.325, 22.004], [-7.388, -6.225, 21.83], [-9.32, -2.382, 21.8], [-5.281, -0.515, 21.821], [-5.026, -7.439, 21.922], [-2.929, -1.752, 21.922], [-10.885, -5.514, 21.992], [-7.015, -3.612, 21.751], [-8.9, 0.225, 21.879], [-4.835, 2.072, 22.004], [-2.013, 1.136, 24.356], [-4.069, -4.697, 24.176], [-7.968, 3.017, 24.356], [-7.921, -6.473, 24.281], [-9.889, -2.661, 24.221], [-5.959, -0.834, 24.187], [-2.383, -1.463, 24.331], [-4.371, -7.238, 24.337], [-8.311, 0.344, 24.286], [-4.412, 2.328, 24.454], [-10.318, -5.231, 24.425], [-6.416, -3.474, 24.194], [-0.42, -0.537, 25.915], [-2.252, -6.324, 25.785], [-6.484, 1.391, 25.908], [-6.367, -8.066, 25.884], [-8.282, -4.236, 25.823], [-4.499, -2.54, 25.8], [-3.975, -9.377, 25.809], [-2.077, -3.74, 25.579], [-5.983, 4.015, 25.91], [-5.889, -5.5, 26.136], [-7.682, -1.668, 26.103], [-4.103, 0.065, 25.899]]}}, {"contact_face": "(010)", "contact_strains_percent": [-0.1, -5.7], "area_angstrom2": 114.3, "formula": "Ga132In35P76", "electron_barrier_eV": 1.0, "hole_barrier_eV": 0.73, "interface_energy_J_per_m2": 0.53, "k_mesh": [4, 2, 1], "largest_force_eV_per_angstrom": 0.061, "relaxation_settled": true, "thickest_mixed_layer_angstrom": 0.0, "contact_atoms": 92, "contact_atoms_over_3.6_angstrom_from_the_semiconductors": 71, "structure_from_the_learned_potential": {"lattice_angstrom": [[-8.004, 5.714, 0.0], [-4.002, -11.427, 0.0], [2.42, 3.302, 45.642]], "species": ["Ga", "Ga", "Ga", "Ga", "Ga", "Ga", "Ga", "Ga", "Ga", "Ga", "Ga", "Ga", "Ga", "Ga", "Ga", "Ga", "Ga", "Ga", "Ga", "Ga", "Ga", "Ga", "P", "P", "P", "P", "Ga", "P", "Ga", "Ga", "Ga", "Ga", "In", "In", "In", "In", "In", "P", "P", "P", "P", "P", "P", "P", "P", "P", "P", "Ga", "Ga", "Ga", "Ga", "Ga", "In", "In", "In", "In", "In", "P", "P", "P", "P", "P", "Ga", "P", "Ga", "P", "Ga", "P", "Ga", "P", "Ga", "P", "P", "In", "P", "In", "P", "In", "P", "In", "P", "In", "Ga", "P", "Ga", "P", "Ga", "P", "Ga", "P", "Ga", "P", "P", "In", "P", "In", "P", "In", "P", "In", "P", "In", "Ga", "P", "Ga", "P", "Ga", "P", "Ga", "P", "Ga", "P", "P", "In", "P", "In", "P", "In", "P", "In", "P", "In", "Ga", "P", "Ga", "P", "Ga", "P", "Ga", "P", "Ga", "P", "P", "P", "P", "P", "P", "In", "In", "In", "In", "In", "Ga", "Ga", "Ga", "Ga", "Ga", "P", "P", "P", "P", "P", "P", "P", "P", "P", "P", "In", "In", "In", "In", "In", "Ga", "Ga", "Ga", "Ga", "Ga", "P", "P", "P", "P", "P", "P", "Ga", "Ga", "Ga", "Ga", "Ga", "Ga", "Ga", "Ga", "Ga", "Ga", "Ga", "Ga", "Ga", "Ga", "Ga", "Ga", "Ga", "Ga", "Ga", "Ga", "Ga", "Ga", "Ga", "Ga", "Ga", "Ga", "Ga", "Ga", "Ga", "Ga", "Ga", "Ga", "Ga", "Ga", "Ga", "Ga", "Ga", "Ga", "Ga", "Ga", "Ga", "Ga", "Ga", "Ga", "Ga", "Ga", "Ga", "Ga", "Ga", "Ga", "Ga", "Ga", "Ga", "Ga", "Ga", "Ga", "Ga", "Ga", "Ga", "Ga", "Ga", "Ga", "Ga", "Ga", "Ga", "Ga", "Ga", "Ga", "Ga", "Ga"], "cartesian_positions_angstrom": [[-5.495, -2.16, -17.99], [-1.295, 0.567, -17.767], [-3.33, -8.717, -17.756], [-7.852, -5.448, -17.706], [-5.624, -7.022, -17.655], [-8.192, 2.33, -17.693], [-4.195, 1.781, -17.506], [-10.513, -5.529, -17.673], [-6.51, 0.286, -17.507], [-2.518, -1.793, -17.657], [-9.188, -0.205, -17.654], [-4.517, -4.667, -17.581], [-2.362, -3.983, -16.357], [-9.37, -3.59, -16.162], [-5.994, -9.096, -16.141], [-6.17, 2.674, -16.017], [-8.028, 4.496, -16.175], [-4.223, -0.551, -16.314], [-6.596, -3.702, -16.208], [-3.368, -6.718, -16.189], [-7.969, -7.351, -16.012], [-7.824, -1.482, -15.94], [-9.924, -4.549, -14.066], [-1.958, 1.359, -14.013], [-6.085, 1.412, -14.008], [-1.972, -4.401, -14.066], [-8.026, 5.64, -13.995], [-5.991, -4.566, -14.076], [-4.048, 0.104, -13.973], [-7.961, -5.943, -13.901], [-7.988, -0.048, -13.938], [-3.909, -5.801, -13.943], [-9.953, -2.917, -12.082], [-2.001, -2.792, -12.094], [-6.001, -2.892, -12.12], [-5.964, -8.562, -11.98], [-6.042, 2.884, -11.961], [-4.03, -1.272, -12.043], [-8.008, 4.456, -11.951], [-7.988, -1.325, -11.956], [-3.946, -7.059, -11.96], [-7.993, -7.084, -11.867], [-1.993, -4.382, -10.072], [-9.99, -4.409, -10.02], [-5.979, -4.402, -10.054], [-6.013, 1.288, -9.999], [-2.002, 1.289, -9.998], [-4.013, -0.013, -9.998], [-3.976, -5.709, -9.992], [-7.999, 5.727, -9.952], [-7.985, -5.701, -9.949], [-8.013, -0.012, -9.972], [-1.999, -2.87, -8.024], [-10.004, -2.86, -8.011], [-5.996, -2.867, -8.024], [-5.998, -8.569, -8.003], [-5.995, 2.853, -8.003], [-3.998, -1.315, -8.004], [-8.0, 4.396, -7.987], [-3.995, -7.017, -8.002], [-8.002, -1.315, -7.989], [-7.996, -7.022, -7.98], [-8.004, -5.714, -6.003], [-6.003, 1.308, -6.003], [-8.004, 0.0, -6.003], [-10.005, -4.406, -6.003], [-4.002, -5.714, -6.003], [-2.001, 1.308, -6.003], [-4.002, 0.0, -6.003], [-6.003, -4.406, -6.003], [0.0, 0.0, -6.003], [-2.001, -4.406, -6.003], [-8.004, -7.021, -4.002], [-6.003, 2.857, -4.002], [-8.004, -1.308, -4.002], [-10.005, -2.857, -4.002], [-4.002, -7.021, -4.002], [-6.003, -8.57, -4.002], [-4.002, -1.308, -4.002], [-6.003, -2.857, -4.002], [-8.004, 4.406, -4.002], [-2.001, -2.857, -4.002], [-8.004, -5.714, -2.001], [-6.003, 1.308, -2.001], [-8.004, 0.0, -2.001], [-10.005, -4.406, -2.001], [-4.002, -5.714, -2.001], [-2.001, 1.308, -2.001], [-4.002, 0.0, -2.001], [-6.003, -4.406, -2.001], [0.0, 0.0, -2.001], [-2.001, -4.406, -2.001], [-8.004, -7.021, 0.0], [-6.003, 2.857, 0.0], [-8.004, -1.308, 0.0], [-10.005, -2.857, 0.0], [-4.002, -7.021, 0.0], [-6.003, -8.57, 0.0], [-4.002, -1.308, 0.0], [-6.003, -2.857, 0.0], [-8.004, 4.406, 0.0], [-2.001, -2.857, 0.0], [-8.004, -5.714, 2.001], [-6.003, 1.308, 2.001], [-8.004, 0.0, 2.001], [-10.005, -4.406, 2.001], [-4.002, -5.714, 2.001], [-2.001, 1.308, 2.001], [-4.002, 0.0, 2.001], [-6.003, -4.406, 2.001], [0.0, 0.0, 2.001], [-2.001, -4.406, 2.001], [-8.004, -7.021, 4.002], [-6.003, 2.857, 4.002], [-8.004, -1.308, 4.002], [-10.005, -2.857, 4.002], [-4.002, -7.021, 4.002], [-6.003, -8.57, 4.002], [-4.002, -1.308, 4.002], [-6.003, -2.857, 4.002], [-8.004, 4.406, 4.002], [-2.001, -2.857, 4.002], [-8.004, -5.714, 6.003], [-6.003, 1.308, 6.003], [-8.004, 0.0, 6.003], [-10.005, -4.406, 6.003], [-4.002, -5.714, 6.003], [-2.001, 1.308, 6.003], [-4.002, 0.0, 6.003], [-6.003, -4.406, 6.003], [0.0, 0.0, 6.003], [-2.001, -4.406, 6.003], [-8.006, -1.308, 7.991], [-4.008, -1.313, 7.99], [-8.006, -7.035, 7.986], [-4.002, -7.023, 7.99], [-8.006, 4.394, 7.995], [-10.008, -2.859, 8.005], [-6.0, -8.578, 8.009], [-6.009, -2.863, 8.011], [-6.006, 2.843, 8.024], [-2.006, -2.864, 8.015], [-4.009, -0.004, 9.972], [-8.002, 0.002, 9.974], [-8.017, -5.726, 9.967], [-4.009, -5.714, 9.973], [-8.007, 5.693, 9.988], [-10.013, -4.421, 10.004], [-2.0, 1.29, 10.011], [-6.016, -4.42, 10.016], [-2.003, -4.41, 10.033], [-6.004, 1.312, 10.061], [-4.017, -1.339, 11.94], [-8.001, -1.308, 11.951], [-4.008, -7.028, 11.955], [-8.013, -7.036, 11.959], [-8.009, 4.39, 12.002], [-10.002, -2.854, 11.996], [-6.016, -8.586, 12.02], [-6.017, -2.889, 12.04], [-2.012, -2.868, 12.057], [-6.004, 2.849, 12.107], [-8.004, -0.07, 13.962], [-4.026, -0.129, 13.958], [-8.028, -5.786, 13.952], [-3.998, -5.765, 13.958], [-8.017, 5.704, 13.961], [-9.996, -4.421, 13.993], [-2.057, 1.251, 14.007], [-5.99, 1.236, 14.12], [-6.017, -4.468, 14.054], [-1.989, -4.415, 14.099], [-4.008, -7.39, 15.718], [-10.041, -2.974, 15.834], [-5.868, -8.822, 15.89], [-8.053, -1.46, 15.952], [-4.076, -1.579, 15.994], [-6.163, -3.115, 15.978], [-7.661, -6.918, 16.1], [-7.94, 4.84, 16.261], [-2.179, -3.248, 16.136], [-5.964, 1.755, 16.416], [-4.872, -10.211, 17.675], [-3.729, 2.444, 17.68], [-7.43, 0.024, 17.823], [-5.789, 4.16, 17.634], [-4.646, -0.024, 17.847], [-2.132, -1.003, 17.753], [-6.566, -5.399, 17.766], [-8.048, 2.645, 17.716], [-10.328, -4.772, 17.764], [-4.401, -3.75, 17.738], [-4.072, -6.39, 17.827], [-8.182, -3.254, 17.817], [-9.94, 0.71, 18.043], [-4.76, -9.748, 20.117], [-6.902, 3.465, 19.972], [-4.782, -0.123, 20.29], [-2.795, -3.99, 20.189], [-8.736, -2.21, 20.058], [-6.783, -5.798, 20.218], [-3.433, 2.244, 20.144], [-1.552, -1.733, 20.081], [-7.485, 0.169, 20.283], [-5.426, -3.479, 20.065], [-3.5, -7.431, 20.032], [-9.544, -5.637, 20.04], [-2.452, 0.29, 21.663], [-8.532, 2.09, 21.72], [-6.45, -1.739, 21.657], [-4.453, -5.441, 21.63], [-10.476, -3.658, 21.562], [-8.399, -7.301, 21.694], [-7.788, 5.403, 21.58], [-5.778, 1.849, 21.636], [-3.724, -2.046, 21.718], [-9.798, -0.303, 21.599], [-7.779, -4.016, 21.78], [-5.686, -7.766, 21.664], [-2.79, 0.793, 24.08], [-8.903, 2.609, 24.12], [-6.737, -1.09, 24.041], [-4.7, -4.942, 24.053], [-10.707, -3.122, 23.981], [-8.837, -6.88, 24.096], [-5.466, 1.238, 24.07], [-3.523, -2.46, 24.134], [-9.46, -0.726, 24.008], [-7.396, -4.605, 24.182], [-5.459, -8.306, 24.11], [-7.518, 4.974, 24.033], [-4.568, -0.528, 25.886], [-2.588, -4.558, 25.644], [-8.424, -2.612, 25.526], [-6.304, -6.371, 25.707], [-4.444, -10.254, 25.528], [-6.645, 3.032, 25.534], [-1.8, -1.092, 25.595], [-7.842, 0.708, 25.625], [-5.728, -2.96, 25.548], [-3.648, -6.963, 25.56], [-9.704, -4.953, 25.601], [-3.772, 2.754, 25.628]]}, "structure_relaxed_in_r2scan": {"lattice_angstrom": [[-8.004, 5.714, 0.0], [-4.002, -11.427, 0.0], [2.373, 3.273, 45.703]], "species": ["Ga", "Ga", "Ga", "Ga", "Ga", "Ga", "Ga", "Ga", "Ga", "Ga", "Ga", "Ga", "Ga", "Ga", "Ga", "Ga", "Ga", "Ga", "Ga", "Ga", "Ga", "Ga", "P", "P", "P", "P", "Ga", "P", "Ga", "Ga", "Ga", "Ga", "In", "In", "In", "In", "In", "P", "P", "P", "P", "P", "P", "P", "P", "P", "P", "Ga", "Ga", "Ga", "Ga", "Ga", "In", "In", "In", "In", "In", "P", "P", "P", "P", "P", "Ga", "P", "Ga", "P", "Ga", "P", "Ga", "P", "Ga", "P", "P", "In", "P", "In", "P", "In", "P", "In", "P", "In", "Ga", "P", "Ga", "P", "Ga", "P", "Ga", "P", "Ga", "P", "P", "In", "P", "In", "P", "In", "P", "In", "P", "In", "Ga", "P", "Ga", "P", "Ga", "P", "Ga", "P", "Ga", "P", "P", "In", "P", "In", "P", "In", "P", "In", "P", "In", "Ga", "P", "Ga", "P", "Ga", "P", "Ga", "P", "Ga", "P", "P", "P", "P", "P", "P", "In", "In", "In", "In", "In", "Ga", "Ga", "Ga", "Ga", "Ga", "P", "P", "P", "P", "P", "P", "P", "P", "P", "P", "In", "In", "In", "In", "In", "Ga", "Ga", "Ga", "Ga", "Ga", "P", "P", "P", "P", "P", "P", "Ga", "Ga", "Ga", "Ga", "Ga", "Ga", "Ga", "Ga", "Ga", "Ga", "Ga", "Ga", "Ga", "Ga", "Ga", "Ga", "Ga", "Ga", "Ga", "Ga", "Ga", "Ga", "Ga", "Ga", "Ga", "Ga", "Ga", "Ga", "Ga", "Ga", "Ga", "Ga", "Ga", "Ga", "Ga", "Ga", "Ga", "Ga", "Ga", "Ga", "Ga", "Ga", "Ga", "Ga", "Ga", "Ga", "Ga", "Ga", "Ga", "Ga", "Ga", "Ga", "Ga", "Ga", "Ga", "Ga", "Ga", "Ga", "Ga", "Ga", "Ga", "Ga", "Ga", "Ga", "Ga", "Ga", "Ga", "Ga", "Ga", "Ga"], "cartesian_positions_angstrom": [[-5.612, -2.12, -17.869], [-1.306, 0.591, -17.752], [-3.386, -8.708, -17.75], [-7.916, -5.483, -17.702], [-5.66, -6.974, -17.658], [-8.178, 2.335, -17.727], [-4.173, 1.784, -17.482], [-10.549, -5.49, -17.729], [-6.486, 0.339, -17.55], [-2.515, -1.801, -17.69], [-9.205, -0.233, -17.67], [-4.453, -4.64, -17.595], [-2.318, -3.972, -16.352], [-9.399, -3.599, -16.18], [-5.984, -9.068, -16.108], [-6.171, 2.692, -16.0], [-8.035, 4.506, -16.203], [-4.198, -0.583, -16.324], [-6.592, -3.813, -16.212], [-3.42, -6.752, -16.188], [-7.948, -7.361, -15.998], [-7.798, -1.518, -16.002], [-9.919, -4.554, -14.069], [-1.939, 1.348, -14.001], [-6.072, 1.404, -14.012], [-1.962, -4.402, -14.064], [-8.007, 5.631, -13.991], [-5.997, -4.574, -14.06], [-4.027, 0.115, -13.978], [-7.97, -5.951, -13.878], [-7.978, -0.073, -13.97], [-3.906, -5.815, -13.954], [-9.954, -2.917, -12.092], [-1.996, -2.796, -12.093], [-6.003, -2.885, -12.122], [-5.957, -8.567, -11.98], [-6.043, 2.873, -11.961], [-4.026, -1.28, -12.047], [-8.003, 4.445, -11.946], [-7.989, -1.327, -11.962], [-3.944, -7.062, -11.956], [-7.993, -7.1, -11.848], [-1.991, -4.383, -10.073], [-9.988, -4.405, -10.024], [-5.978, -4.401, -10.058], [-6.011, 1.281, -9.999], [-1.998, 1.288, -9.999], [-4.006, -0.018, -10.006], [-3.974, -5.711, -9.997], [-7.992, 5.726, -9.956], [-7.984, -5.7, -9.946], [-8.014, -0.016, -9.98], [-1.997, -2.871, -8.03], [-10.004, -2.859, -8.015], [-5.996, -2.868, -8.029], [-5.998, -8.571, -8.008], [-5.996, 2.851, -8.008], [-3.997, -1.316, -8.002], [-7.998, 4.396, -7.984], [-3.996, -7.016, -7.998], [-8.004, -1.316, -7.986], [-7.997, -7.024, -7.974], [-8.004, -5.714, -6.003], [-6.003, 1.308, -6.003], [-8.004, 0.0, -6.003], [-10.005, -4.406, -6.003], [-4.002, -5.714, -6.003], [-2.001, 1.308, -6.003], [-4.002, 0.0, -6.003], [-6.003, -4.406, -6.003], [0.0, 0.0, -6.003], [-2.001, -4.406, -6.003], [-8.004, -7.021, -4.002], [-6.003, 2.857, -4.002], [-8.004, -1.308, -4.002], [-10.005, -2.857, -4.002], [-4.002, -7.021, -4.002], [-6.003, -8.57, -4.002], [-4.002, -1.308, -4.002], [-6.003, -2.857, -4.002], [-8.004, 4.406, -4.002], [-2.001, -2.857, -4.002], [-8.004, -5.714, -2.001], [-6.003, 1.308, -2.001], [-8.004, 0.0, -2.001], [-10.005, -4.406, -2.001], [-4.002, -5.714, -2.001], [-2.001, 1.308, -2.001], [-4.002, 0.0, -2.001], [-6.003, -4.406, -2.001], [0.0, 0.0, -2.001], [-2.001, -4.406, -2.001], [-8.004, -7.021, 0.0], [-6.003, 2.857, 0.0], [-8.004, -1.308, 0.0], [-10.005, -2.857, 0.0], [-4.002, -7.021, 0.0], [-6.003, -8.57, 0.0], [-4.002, -1.308, 0.0], [-6.003, -2.857, 0.0], [-8.004, 4.406, 0.0], [-2.001, -2.857, 0.0], [-8.004, -5.714, 2.001], [-6.003, 1.308, 2.001], [-8.004, 0.0, 2.001], [-10.005, -4.406, 2.001], [-4.002, -5.714, 2.001], [-2.001, 1.308, 2.001], [-4.002, 0.0, 2.001], [-6.003, -4.406, 2.001], [0.0, 0.0, 2.001], [-2.001, -4.406, 2.001], [-8.004, -7.021, 4.002], [-6.003, 2.857, 4.002], [-8.004, -1.308, 4.002], [-10.005, -2.857, 4.002], [-4.002, -7.021, 4.002], [-6.003, -8.57, 4.002], [-4.002, -1.308, 4.002], [-6.003, -2.857, 4.002], [-8.004, 4.406, 4.002], [-2.001, -2.857, 4.002], [-8.004, -5.714, 6.003], [-6.003, 1.308, 6.003], [-8.004, 0.0, 6.003], [-10.005, -4.406, 6.003], [-4.002, -5.714, 6.003], [-2.001, 1.308, 6.003], [-4.002, 0.0, 6.003], [-6.003, -4.406, 6.003], [0.0, 0.0, 6.003], [-2.001, -4.406, 6.003], [-8.006, -1.31, 7.988], [-4.008, -1.314, 7.984], [-8.007, -7.035, 7.986], [-4.005, -7.025, 7.989], [-8.006, 4.394, 7.995], [-10.009, -2.86, 8.005], [-6.002, -8.579, 8.009], [-6.009, -2.863, 8.011], [-6.005, 2.842, 8.026], [-2.005, -2.864, 8.017], [-4.008, -0.003, 9.966], [-7.998, 0.003, 9.971], [-8.018, -5.724, 9.968], [-4.009, -5.714, 9.972], [-8.007, 5.691, 9.991], [-10.016, -4.418, 10.003], [-2.0, 1.293, 10.01], [-6.017, -4.418, 10.013], [-2.002, -4.413, 10.028], [-6.002, 1.313, 10.06], [-4.017, -1.347, 11.922], [-8.002, -1.309, 11.941], [-4.011, -7.028, 11.948], [-8.013, -7.035, 11.952], [-8.007, 4.38, 11.994], [-10.001, -2.848, 11.993], [-6.019, -8.582, 12.016], [-6.02, -2.885, 12.034], [-2.011, -2.869, 12.047], [-5.999, 2.848, 12.106], [-8.002, -0.072, 13.952], [-4.023, -0.128, 13.93], [-8.036, -5.785, 13.952], [-4.008, -5.755, 13.952], [-8.013, 5.7, 13.956], [-9.996, -4.412, 13.982], [-2.054, 1.244, 13.981], [-5.988, 1.24, 14.117], [-6.025, -4.456, 14.047], [-1.992, -4.419, 14.08], [-4.042, -7.383, 15.705], [-10.066, -2.971, 15.828], [-5.882, -8.851, 15.883], [-8.088, -1.422, 15.986], [-4.113, -1.571, 15.982], [-6.197, -3.118, 15.977], [-7.656, -6.91, 16.126], [-7.934, 4.85, 16.257], [-2.2, -3.23, 16.1], [-5.928, 1.733, 16.42], [-4.882, -10.215, 17.702], [-3.698, 2.415, 17.681], [-7.42, 0.079, 17.824], [-5.783, 4.142, 17.615], [-4.674, -0.062, 17.869], [-2.137, -1.02, 17.751], [-6.563, -5.333, 17.754], [-8.036, 2.681, 17.708], [-10.346, -4.81, 17.703], [-4.383, -3.732, 17.721], [-4.091, -6.371, 17.801], [-8.222, -3.27, 17.809], [-9.935, 0.733, 18.009], [-4.773, -9.716, 20.136], [-6.867, 3.519, 19.996], [-4.76, -0.123, 20.31], [-2.766, -4.014, 20.218], [-8.668, -2.219, 20.059], [-6.78, -5.778, 20.21], [-3.441, 2.252, 20.14], [-1.518, -1.791, 20.074], [-7.457, 0.147, 20.295], [-5.406, -3.511, 20.069], [-3.475, -7.428, 20.02], [-9.55, -5.584, 20.03], [-2.444, 0.274, 21.676], [-8.488, 2.07, 21.746], [-6.42, -1.77, 21.68], [-4.417, -5.454, 21.665], [-10.449, -3.641, 21.571], [-8.377, -7.283, 21.703], [-7.809, 5.414, 21.594], [-5.778, 1.859, 21.645], [-3.74, -2.05, 21.735], [-9.784, -0.33, 21.624], [-7.799, -4.0, 21.851], [-5.703, -7.73, 21.673], [-2.779, 0.808, 24.078], [-8.926, 2.577, 24.138], [-6.762, -1.045, 24.042], [-4.697, -4.912, 24.083], [-10.734, -3.122, 23.983], [-8.869, -6.887, 24.1], [-5.439, 1.231, 24.045], [-3.539, -2.422, 24.162], [-9.481, -0.711, 24.03], [-7.384, -4.668, 24.22], [-5.419, -8.3, 24.098], [-7.523, 4.927, 24.03], [-4.585, -0.462, 26.0], [-2.606, -4.543, 25.699], [-8.422, -2.628, 25.51], [-6.292, -6.421, 25.751], [-4.408, -10.277, 25.553], [-6.641, 3.001, 25.565], [-1.805, -1.087, 25.631], [-7.866, 0.691, 25.706], [-5.73, -2.901, 25.576], [-3.636, -6.965, 25.598], [-9.698, -4.969, 25.636], [-3.771, 2.707, 25.635]]}}, {"contact_face": "(001)", "contact_strains_percent": [5.4, 2.3], "area_angstrom2": 91.5, "formula": "Ga91In28P52", "electron_barrier_eV": 0.96, "hole_barrier_eV": 0.77, "interface_energy_J_per_m2": 0.65, "k_mesh": [4, 2, 1], "largest_force_eV_per_angstrom": 0.067, "relaxation_settled": true, "thickest_mixed_layer_angstrom": 0.0, "contact_atoms": 66, "contact_atoms_over_3.6_angstrom_from_the_semiconductors": 44, "structure_from_the_learned_potential": {"lattice_angstrom": [[-8.004, 0.0, 0.0], [-4.002, -11.427, 0.0], [-3.568, 0.203, 40.956]], "species": ["Ga", "Ga", "Ga", "Ga", "Ga", "Ga", "Ga", "Ga", "Ga", "Ga", "Ga", "Ga", "Ga", "In", "Ga", "Ga", "Ga", "Ga", "Ga", "In", "In", "In", "P", "P", "Ga", "P", "P", "P", "P", "P", "P", "Ga", "Ga", "Ga", "Ga", "In", "In", "In", "In", "P", "P", "P", "P", "Ga", "P", "Ga", "P", "Ga", "P", "Ga", "P", "P", "In", "P", "In", "P", "In", "P", "In", "Ga", "P", "Ga", "P", "Ga", "P", "Ga", "P", "P", "In", "P", "In", "P", "In", "P", "In", "Ga", "P", "Ga", "P", "Ga", "P", "Ga", "P", "P", "In", "P", "In", "P", "In", "P", "In", "Ga", "P", "Ga", "P", "Ga", "P", "Ga", "P", "P", "P", "P", "P", "In", "In", "In", "In", "Ga", "Ga", "P", "Ga", "Ga", "P", "P", "P", "P", "P", "P", "P", "In", "In", "In", "In", "Ga", "Ga", "Ga", "Ga", "Ga", "Ga", "Ga", "Ga", "Ga", "Ga", "Ga", "Ga", "Ga", "Ga", "Ga", "Ga", "Ga", "Ga", "Ga", "Ga", "Ga", "Ga", "Ga", "Ga", "Ga", "Ga", "Ga", "Ga", "Ga", "Ga", "Ga", "Ga", "Ga", "Ga", "Ga", "Ga", "Ga", "Ga", "Ga", "Ga", "Ga", "Ga", "Ga", "Ga", "Ga", "Ga", "Ga", "Ga"], "cartesian_positions_angstrom": [[-7.512, -9.806, -16.404], [-7.918, -1.234, -16.473], [-3.858, -4.312, -16.09], [-4.866, -0.691, -16.009], [-6.051, -2.952, -16.083], [-5.97, -7.275, -15.497], [-8.205, -4.495, -16.048], [-11.347, -7.536, -16.072], [-8.721, -7.478, -16.064], [-2.388, -2.066, -15.626], [-3.831, -10.07, -15.639], [-6.097, -9.724, -14.352], [-2.009, -4.303, -14.261], [-9.511, -9.734, -14.253], [-6.022, -4.701, -14.228], [-3.506, -0.41, -13.844], [-0.792, -0.496, -14.089], [-3.838, -6.088, -13.995], [-8.144, -6.136, -13.946], [-6.027, -2.966, -12.226], [-1.989, -2.99, -11.996], [-5.992, -8.542, -12.03], [-8.019, -1.354, -12.028], [-4.011, -1.441, -11.83], [-9.941, -8.555, -11.88], [-3.852, -7.152, -11.88], [-8.085, -7.102, -11.792], [-10.006, -10.083, -10.084], [-5.987, -4.415, -10.077], [-6.009, -10.135, -10.047], [-1.982, -4.434, -9.936], [-8.006, 0.01, -10.053], [-4.015, 0.005, -9.966], [-3.979, -5.725, -9.958], [-7.985, -5.698, -9.897], [-5.998, -2.881, -8.042], [-10.009, -8.579, -8.017], [-5.993, -8.596, -8.018], [-1.993, -2.822, -7.99], [-7.979, -1.29, -8.036], [-4.014, -1.3, -7.986], [-4.007, -7.034, -7.984], [-7.991, -7.05, -7.962], [-8.004, -5.714, -6.003], [-10.005, -10.119, -6.003], [-4.002, -5.714, -6.003], [-6.003, -10.119, -6.003], [-4.002, 0.0, -6.003], [-6.003, -4.406, -6.003], [0.0, 0.0, -6.003], [-2.001, -4.406, -6.003], [-8.004, -7.021, -4.002], [-10.005, -8.57, -4.002], [-4.002, -7.021, -4.002], [-6.003, -8.57, -4.002], [-4.002, -1.308, -4.002], [-6.003, -2.857, -4.002], [-8.004, -1.308, -4.002], [-2.001, -2.857, -4.002], [-8.004, -5.714, -2.001], [-10.005, -10.119, -2.001], [-4.002, -5.714, -2.001], [-6.003, -10.119, -2.001], [-4.002, 0.0, -2.001], [-6.003, -4.406, -2.001], [0.0, 0.0, -2.001], [-2.001, -4.406, -2.001], [-8.004, -7.021, 0.0], [-10.005, -8.57, 0.0], [-4.002, -7.021, 0.0], [-6.003, -8.57, 0.0], [-4.002, -1.308, 0.0], [-6.003, -2.857, 0.0], [-8.004, -1.308, 0.0], [-2.001, -2.857, 0.0], [-8.004, -5.714, 2.001], [-10.005, -10.119, 2.001], [-4.002, -5.714, 2.001], [-6.003, -10.119, 2.001], [-4.002, 0.0, 2.001], [-6.003, -4.406, 2.001], [0.0, 0.0, 2.001], [-2.001, -4.406, 2.001], [-8.004, -7.021, 4.002], [-10.005, -8.57, 4.002], [-4.002, -7.021, 4.002], [-6.003, -8.57, 4.002], [-4.002, -1.308, 4.002], [-6.003, -2.857, 4.002], [-8.004, -1.308, 4.002], [-2.001, -2.857, 4.002], [-8.004, -5.714, 6.003], [-10.005, -10.119, 6.003], [-4.002, -5.714, 6.003], [-6.003, -10.119, 6.003], [-4.002, 0.0, 6.003], [-6.003, -4.406, 6.003], [0.0, 0.0, 6.003], [-2.001, -4.406, 6.003], [-8.006, -7.052, 7.962], [-3.992, -7.046, 7.986], [-4.005, -1.314, 7.959], [-8.022, -1.291, 8.02], [-6.017, -2.843, 8.013], [-10.001, -8.594, 8.018], [-2.012, -2.859, 8.024], [-5.996, -8.602, 8.048], [-8.063, -5.699, 9.896], [-4.027, -5.728, 9.96], [-6.033, -4.46, 9.958], [-7.976, 0.009, 10.031], [-3.969, -0.05, 9.953], [-2.031, -4.377, 10.058], [-9.964, -10.15, 10.032], [-6.012, -10.118, 10.108], [-7.84, -1.374, 11.973], [-3.978, -1.51, 11.817], [-4.103, -7.111, 11.906], [-8.134, -6.87, 11.923], [-5.951, -3.139, 12.105], [-10.031, -8.582, 12.018], [-1.877, -2.909, 12.207], [-6.176, -8.55, 12.174], [-9.274, -5.554, 13.548], [-7.061, -0.476, 14.016], [-4.35, -0.319, 13.779], [-3.833, -5.988, 13.982], [-5.89, -4.467, 14.449], [-9.913, -9.652, 14.441], [-4.398, -10.23, 15.518], [-6.663, -9.852, 14.409], [-1.738, -3.444, 14.994], [-9.794, -7.257, 15.516], [-5.437, -2.038, 15.526], [-2.662, -0.759, 15.713], [-6.75, -7.643, 15.845], [-7.869, -5.227, 15.881], [-3.891, -4.092, 16.098], [-4.267, -7.526, 16.18], [-8.198, -1.577, 16.029], [-8.373, -9.772, 16.453], [-8.428, -7.633, 18.052], [-4.31, -10.222, 18.067], [-4.325, -0.859, 17.706], [-8.466, -3.443, 17.846], [-4.439, -5.62, 18.144], [-2.91, -7.851, 18.372], [-6.822, -9.922, 18.572], [-6.847, -1.099, 18.2], [-2.912, -3.256, 18.399], [-6.925, -5.502, 18.466], [-6.97, -7.614, 20.354], [-10.951, -9.746, 20.326], [-2.912, -0.812, 19.925], [-6.982, -3.057, 20.096], [-2.92, -5.218, 20.355], [-4.447, -7.424, 20.538], [-8.428, -9.92, 20.682], [-8.393, -0.719, 20.385], [-4.492, -2.98, 20.455], [-8.428, -5.335, 20.706], [-8.36, -7.926, 22.681], [-4.432, -10.49, 22.494], [-4.47, -0.92, 22.08], [-8.374, -3.295, 22.392], [-4.391, -5.656, 22.671], [-2.901, -7.97, 22.602], [-6.931, -10.278, 22.853], [-6.845, -1.27, 22.832], [-2.967, -3.304, 22.541], [-6.906, -5.64, 22.842]]}, "structure_relaxed_in_r2scan": {"lattice_angstrom": [[-8.004, 0.0, 0.0], [-4.002, -11.427, 0.0], [-3.555, 0.17, 41.002]], "species": ["Ga", "Ga", "Ga", "Ga", "Ga", "Ga", "Ga", "Ga", "Ga", "Ga", "Ga", "Ga", "Ga", "In", "Ga", "Ga", "Ga", "Ga", "Ga", "In", "In", "In", "P", "P", "Ga", "P", "P", "P", "P", "P", "P", "Ga", "Ga", "Ga", "Ga", "In", "In", "In", "In", "P", "P", "P", "P", "Ga", "P", "Ga", "P", "Ga", "P", "Ga", "P", "P", "In", "P", "In", "P", "In", "P", "In", "Ga", "P", "Ga", "P", "Ga", "P", "Ga", "P", "P", "In", "P", "In", "P", "In", "P", "In", "Ga", "P", "Ga", "P", "Ga", "P", "Ga", "P", "P", "In", "P", "In", "P", "In", "P", "In", "Ga", "P", "Ga", "P", "Ga", "P", "Ga", "P", "P", "P", "P", "P", "In", "In", "In", "In", "Ga", "Ga", "P", "Ga", "Ga", "P", "P", "P", "P", "P", "P", "P", "In", "In", "In", "In", "Ga", "Ga", "Ga", "Ga", "Ga", "Ga", "Ga", "Ga", "Ga", "Ga", "Ga", "Ga", "Ga", "Ga", "Ga", "Ga", "Ga", "Ga", "Ga", "Ga", "Ga", "Ga", "Ga", "Ga", "Ga", "Ga", "Ga", "Ga", "Ga", "Ga", "Ga", "Ga", "Ga", "Ga", "Ga", "Ga", "Ga", "Ga", "Ga", "Ga", "Ga", "Ga", "Ga", "Ga", "Ga", "Ga", "Ga", "Ga"], "cartesian_positions_angstrom": [[-7.557, -9.716, -16.385], [-8.004, -1.229, -16.513], [-3.877, -4.29, -16.095], [-4.92, -0.644, -15.963], [-6.091, -2.915, -16.032], [-6.015, -7.248, -15.503], [-8.213, -4.468, -16.047], [-11.368, -7.581, -16.104], [-8.762, -7.451, -16.037], [-2.413, -2.056, -15.62], [-3.764, -10.115, -15.612], [-6.042, -9.693, -14.427], [-2.03, -4.297, -14.29], [-9.481, -9.749, -14.251], [-6.04, -4.714, -14.225], [-3.473, -0.393, -13.848], [-0.771, -0.495, -14.078], [-3.859, -6.092, -14.008], [-8.178, -6.133, -13.926], [-6.008, -2.967, -12.235], [-1.977, -2.992, -11.985], [-5.99, -8.55, -12.052], [-8.005, -1.366, -12.023], [-3.996, -1.442, -11.834], [-9.932, -8.588, -11.887], [-3.846, -7.17, -11.884], [-8.086, -7.121, -11.781], [-10.006, -10.096, -10.078], [-5.981, -4.411, -10.076], [-6.009, -10.133, -10.058], [-1.979, -4.449, -9.939], [-8.008, 0.006, -10.046], [-4.009, 0.0, -9.966], [-3.982, -5.737, -9.968], [-7.973, -5.709, -9.897], [-5.995, -2.879, -8.043], [-10.009, -8.585, -8.025], [-5.992, -8.598, -8.026], [-1.994, -2.826, -7.997], [-7.982, -1.296, -8.03], [-4.012, -1.303, -7.981], [-4.005, -7.038, -7.982], [-7.992, -7.054, -7.955], [-8.004, -5.714, -6.003], [-10.005, -10.119, -6.003], [-4.002, -5.714, -6.003], [-6.003, -10.119, -6.003], [-4.002, 0.0, -6.003], [-6.003, -4.406, -6.003], [0.0, 0.0, -6.003], [-2.001, -4.406, -6.003], [-8.004, -7.021, -4.002], [-10.005, -8.57, -4.002], [-4.002, -7.021, -4.002], [-6.003, -8.57, -4.002], [-4.002, -1.308, -4.002], [-6.003, -2.857, -4.002], [-8.004, -1.308, -4.002], [-2.001, -2.857, -4.002], [-8.004, -5.714, -2.001], [-10.005, -10.119, -2.001], [-4.002, -5.714, -2.001], [-6.003, -10.119, -2.001], [-4.002, 0.0, -2.001], [-6.003, -4.406, -2.001], [0.0, 0.0, -2.001], [-2.001, -4.406, -2.001], [-8.004, -7.021, 0.0], [-10.005, -8.57, 0.0], [-4.002, -7.021, 0.0], [-6.003, -8.57, 0.0], [-4.002, -1.308, 0.0], [-6.003, -2.857, 0.0], [-8.004, -1.308, 0.0], [-2.001, -2.857, 0.0], [-8.004, -5.714, 2.001], [-10.005, -10.119, 2.001], [-4.002, -5.714, 2.001], [-6.003, -10.119, 2.001], [-4.002, 0.0, 2.001], [-6.003, -4.406, 2.001], [0.0, 0.0, 2.001], [-2.001, -4.406, 2.001], [-8.004, -7.021, 4.002], [-10.005, -8.57, 4.002], [-4.002, -7.021, 4.002], [-6.003, -8.57, 4.002], [-4.002, -1.308, 4.002], [-6.003, -2.857, 4.002], [-8.004, -1.308, 4.002], [-2.001, -2.857, 4.002], [-8.004, -5.714, 6.003], [-10.005, -10.119, 6.003], [-4.002, -5.714, 6.003], [-6.003, -10.119, 6.003], [-4.002, 0.0, 6.003], [-6.003, -4.406, 6.003], [0.0, 0.0, 6.003], [-2.001, -4.406, 6.003], [-8.005, -7.052, 7.965], [-3.991, -7.044, 7.989], [-4.007, -1.324, 7.948], [-8.02, -1.298, 8.009], [-6.018, -2.851, 8.02], [-9.999, -8.593, 8.019], [-2.012, -2.864, 8.029], [-5.994, -8.599, 8.048], [-8.067, -5.706, 9.903], [-4.021, -5.741, 9.976], [-6.031, -4.472, 9.964], [-7.976, 0.011, 10.008], [-3.966, -0.061, 9.936], [-2.029, -4.379, 10.066], [-9.958, -10.154, 10.028], [-6.015, -10.12, 10.097], [-7.846, -1.373, 11.943], [-3.979, -1.529, 11.796], [-4.113, -7.13, 11.926], [-8.125, -6.866, 11.94], [-5.964, -3.138, 12.104], [-10.019, -8.578, 12.008], [-1.864, -2.911, 12.223], [-6.186, -8.576, 12.17], [-9.271, -5.545, 13.571], [-7.068, -0.482, 13.963], [-4.352, -0.324, 13.74], [-3.799, -6.012, 14.002], [-5.87, -4.495, 14.458], [-9.882, -9.674, 14.444], [-4.346, -10.18, 15.449], [-6.7, -9.837, 14.419], [-1.697, -3.427, 15.041], [-9.746, -7.309, 15.51], [-5.443, -2.029, 15.506], [-2.665, -0.789, 15.671], [-6.765, -7.67, 15.906], [-7.857, -5.216, 15.871], [-3.884, -4.07, 16.104], [-4.252, -7.558, 16.191], [-8.167, -1.48, 16.026], [-8.38, -9.8, 16.494], [-8.43, -7.641, 18.05], [-4.294, -10.131, 18.04], [-4.313, -0.847, 17.683], [-8.446, -3.359, 17.812], [-4.488, -5.575, 18.106], [-2.907, -7.75, 18.429], [-6.795, -9.958, 18.655], [-6.816, -1.013, 18.197], [-2.888, -3.226, 18.44], [-6.952, -5.44, 18.5], [-6.973, -7.646, 20.287], [-10.956, -9.694, 20.348], [-2.922, -0.868, 19.911], [-7.014, -3.005, 20.068], [-2.946, -5.212, 20.326], [-4.478, -7.374, 20.598], [-8.433, -9.957, 20.751], [-8.396, -0.699, 20.42], [-4.511, -3.013, 20.514], [-8.456, -5.382, 20.743], [-8.373, -7.878, 22.629], [-4.391, -10.539, 22.561], [-4.474, -0.913, 22.08], [-8.354, -3.32, 22.398], [-4.407, -5.659, 22.716], [-2.915, -7.982, 22.632], [-6.896, -10.255, 22.911], [-6.834, -1.333, 22.934], [-2.95, -3.286, 22.592], [-6.912, -5.631, 22.872]]}}, {"contact_face": "(110)", "contact_strains_percent": [1.2, -5.5], "area_angstrom2": 114.3, "formula": "Ga121In34P64", "electron_barrier_eV": 0.98, "hole_barrier_eV": 0.75, "interface_energy_J_per_m2": 0.65, "k_mesh": [4, 2, 1], "largest_force_eV_per_angstrom": 0.064, "relaxation_settled": true, "thickest_mixed_layer_angstrom": 0.0, "contact_atoms": 91, "contact_atoms_over_3.6_angstrom_from_the_semiconductors": 61, "structure_from_the_learned_potential": {"lattice_angstrom": [[-8.004, 5.714, 0.0], [-4.002, -11.427, 0.0], [4.408, 1.495, 41.564]], "species": ["Ga", "Ga", "Ga", "Ga", "Ga", "Ga", "Ga", "Ga", "Ga", "Ga", "Ga", "Ga", "Ga", "Ga", "Ga", "Ga", "Ga", "Ga", "Ga", "In", "In", "Ga", "In", "In", "P", "Ga", "P", "P", "P", "P", "P", "P", "P", "P", "Ga", "Ga", "Ga", "Ga", "Ga", "In", "In", "In", "In", "In", "P", "P", "P", "P", "P", "Ga", "P", "Ga", "P", "Ga", "P", "Ga", "P", "Ga", "P", "P", "In", "P", "In", "P", "In", "P", "In", "P", "In", "Ga", "P", "Ga", "P", "Ga", "P", "Ga", "P", "Ga", "P", "P", "In", "P", "In", "P", "In", "P", "In", "P", "In", "Ga", "P", "Ga", "P", "Ga", "P", "Ga", "P", "Ga", "P", "P", "In", "P", "In", "P", "In", "P", "In", "P", "In", "Ga", "P", "Ga", "P", "Ga", "P", "Ga", "P", "Ga", "P", "P", "P", "P", "P", "P", "In", "In", "In", "In", "In", "Ga", "Ga", "Ga", "Ga", "Ga", "P", "P", "P", "P", "P", "P", "P", "Ga", "P", "P", "P", "In", "In", "In", "In", "Ga", "Ga", "Ga", "Ga", "Ga", "Ga", "Ga", "Ga", "Ga", "In", "Ga", "Ga", "Ga", "Ga", "Ga", "Ga", "Ga", "Ga", "Ga", "Ga", "Ga", "Ga", "Ga", "Ga", "Ga", "Ga", "Ga", "Ga", "Ga", "Ga", "Ga", "Ga", "Ga", "Ga", "Ga", "Ga", "Ga", "Ga", "Ga", "Ga", "Ga", "Ga", "Ga", "Ga", "Ga", "Ga", "Ga", "Ga", "Ga", "Ga", "Ga", "Ga", "Ga", "Ga", "Ga", "Ga", "Ga", "Ga", "Ga", "Ga", "Ga", "Ga", "Ga", "Ga", "Ga", "Ga", "Ga", "Ga", "Ga", "Ga"], "cartesian_positions_angstrom": [[-4.338, -4.644, -16.181], [-5.831, -8.612, -15.758], [-10.298, -2.832, -16.113], [-8.334, -6.924, -15.884], [-8.179, 3.349, -15.772], [-1.471, -0.159, -15.924], [-6.33, 0.28, -16.124], [-5.615, -2.562, -15.156], [-4.306, 2.037, -14.982], [-10.095, -4.969, -14.67], [-1.552, -4.024, -14.331], [-2.961, -6.279, -14.57], [-6.802, 1.878, -14.129], [-8.117, -0.457, -14.096], [-3.949, -8.764, -13.917], [-5.457, -5.123, -13.895], [-8.235, 5.566, -13.678], [-2.973, 0.303, -13.649], [-7.9, -5.7, -13.616], [-9.701, -3.337, -12.261], [-5.876, -2.83, -12.267], [-4.138, -6.789, -12.272], [-6.159, -8.83, -12.18], [-2.034, -2.873, -12.03], [-3.91, -1.173, -11.987], [-6.108, 2.873, -11.931], [-8.005, -1.43, -11.967], [-8.151, -7.222, -11.834], [-7.967, 4.311, -11.73], [-6.001, -4.397, -10.129], [-6.021, 1.339, -10.11], [-2.028, -4.438, -10.028], [-9.981, -4.454, -9.989], [-1.969, 1.325, -9.975], [-8.012, -0.012, -10.02], [-4.02, -5.746, -10.011], [-3.982, 0.031, -9.966], [-7.991, -5.779, -9.939], [-8.0, 5.728, -9.87], [-6.007, -2.897, -8.059], [-6.007, 2.827, -8.036], [-2.016, -2.864, -8.02], [-9.982, -2.844, -8.024], [-5.988, -8.553, -7.992], [-7.977, -1.298, -8.012], [-4.022, -1.313, -8.008], [-3.993, -7.015, -8.006], [-8.005, -7.046, -7.953], [-8.005, 4.378, -7.941], [-8.004, -5.714, -6.003], [-6.003, 1.308, -6.003], [-8.004, 0.0, -6.003], [-10.005, -4.406, -6.003], [-4.002, -5.714, -6.003], [-2.001, 1.308, -6.003], [-4.002, 0.0, -6.003], [-6.003, -4.406, -6.003], [0.0, 0.0, -6.003], [-2.001, -4.406, -6.003], [-8.004, -7.021, -4.002], [-6.003, 2.857, -4.002], [-8.004, -1.308, -4.002], [-10.005, -2.857, -4.002], [-4.002, -7.021, -4.002], [-6.003, -8.57, -4.002], [-4.002, -1.308, -4.002], [-6.003, -2.857, -4.002], [-8.004, 4.406, -4.002], [-2.001, -2.857, -4.002], [-8.004, -5.714, -2.001], [-6.003, 1.308, -2.001], [-8.004, 0.0, -2.001], [-10.005, -4.406, -2.001], [-4.002, -5.714, -2.001], [-2.001, 1.308, -2.001], [-4.002, 0.0, -2.001], [-6.003, -4.406, -2.001], [0.0, 0.0, -2.001], [-2.001, -4.406, -2.001], [-8.004, -7.021, 0.0], [-6.003, 2.857, 0.0], [-8.004, -1.308, 0.0], [-10.005, -2.857, 0.0], [-4.002, -7.021, 0.0], [-6.003, -8.57, 0.0], [-4.002, -1.308, 0.0], [-6.003, -2.857, 0.0], [-8.004, 4.406, 0.0], [-2.001, -2.857, 0.0], [-8.004, -5.714, 2.001], [-6.003, 1.308, 2.001], [-8.004, 0.0, 2.001], [-10.005, -4.406, 2.001], [-4.002, -5.714, 2.001], [-2.001, 1.308, 2.001], [-4.002, 0.0, 2.001], [-6.003, -4.406, 2.001], [0.0, 0.0, 2.001], [-2.001, -4.406, 2.001], [-8.004, -7.021, 4.002], [-6.003, 2.857, 4.002], [-8.004, -1.308, 4.002], [-10.005, -2.857, 4.002], [-4.002, -7.021, 4.002], [-6.003, -8.57, 4.002], [-4.002, -1.308, 4.002], [-6.003, -2.857, 4.002], [-8.004, 4.406, 4.002], [-2.001, -2.857, 4.002], [-8.004, -5.714, 6.003], [-6.003, 1.308, 6.003], [-8.004, 0.0, 6.003], [-10.005, -4.406, 6.003], [-4.002, -5.714, 6.003], [-2.001, 1.308, 6.003], [-4.002, 0.0, 6.003], [-6.003, -4.406, 6.003], [0.0, 0.0, 6.003], [-2.001, -4.406, 6.003], [-8.009, -1.337, 7.954], [-4.022, -7.011, 8.013], [-4.011, -1.326, 7.976], [-7.981, -7.014, 7.988], [-8.004, 4.385, 7.995], [-5.985, 2.865, 8.003], [-2.012, -2.874, 8.028], [-6.004, -2.887, 8.038], [-10.027, -2.862, 8.023], [-6.006, -8.597, 8.035], [-8.003, -0.002, 9.897], [-4.01, -5.727, 10.03], [-4.021, -0.034, 9.963], [-7.998, -5.705, 9.969], [-8.015, 5.704, 9.972], [-6.007, 1.282, 9.973], [-2.018, -4.429, 10.044], [-10.008, -4.44, 10.015], [-6.012, -4.355, 10.13], [-2.012, 1.266, 10.025], [-7.972, -1.359, 11.808], [-3.97, -7.111, 11.978], [-6.088, -2.799, 11.94], [-4.157, -1.45, 11.898], [-7.98, 4.398, 11.951], [-7.988, -7.156, 11.836], [-6.014, 2.749, 12.048], [-9.955, -2.975, 12.088], [-2.004, -2.903, 12.078], [-5.99, -8.723, 12.146], [-8.55, 0.019, 13.662], [-3.217, -5.98, 13.921], [-7.811, -6.259, 13.995], [-4.313, -0.19, 13.908], [-6.568, -3.922, 14.161], [-8.315, 4.923, 14.3], [-6.347, 1.418, 14.305], [-2.177, 0.99, 14.214], [-9.248, -4.118, 14.353], [-3.861, -3.457, 14.761], [-8.899, 2.451, 14.689], [-6.49, -1.043, 15.219], [-10.129, -6.14, 15.602], [-9.472, -1.006, 15.897], [-4.121, -7.317, 16.02], [-6.23, -5.494, 16.272], [-4.543, -10.016, 16.147], [-7.722, -3.039, 16.379], [-3.782, -1.129, 16.365], [-6.553, -8.128, 15.314], [-6.148, 2.751, 16.37], [-1.903, -4.215, 16.813], [-7.896, 2.525, 18.12], [-5.97, -1.259, 17.799], [-4.057, -5.144, 17.705], [-10.229, -3.532, 16.975], [-8.191, -6.966, 17.189], [-2.089, 0.512, 17.848], [-8.271, -0.142, 18.165], [-6.195, -3.786, 18.44], [-3.905, -7.613, 18.673], [-9.963, -5.632, 18.583], [-4.11, 2.032, 18.092], [-2.264, -2.049, 18.329], [-1.797, -6.612, 19.991], [-7.827, -4.722, 20.031], [-5.971, -8.647, 19.637], [-0.081, -0.913, 19.42], [-5.993, 1.077, 19.436], [-4.026, -2.721, 19.906], [-10.233, -3.49, 20.046], [-8.247, -7.351, 19.985], [-1.987, 0.394, 20.648], [-7.96, 2.322, 20.787], [-6.053, -1.34, 20.535], [-4.161, -5.299, 20.336], [-1.983, -4.568, 21.62], [-8.076, -2.468, 21.401], [-6.124, -6.368, 21.393], [-3.684, -9.972, 21.913], [-5.758, 3.44, 21.902], [-3.79, -0.543, 22.107], [-9.917, -1.206, 22.859], [-7.839, -4.913, 22.733], [-5.991, -8.756, 22.369], [-8.262, 4.639, 22.106], [-6.109, 0.818, 22.155], [-3.88, -3.061, 22.644], [-3.799, -8.286, 23.9], [-10.085, -5.808, 23.479], [-3.912, 1.672, 23.603], [-1.827, -1.927, 23.904], [-7.477, 0.233, 24.186], [-5.621, -3.953, 24.139], [-3.553, -10.659, 25.573], [-5.646, 3.281, 24.631], [-3.546, -0.425, 25.24], [-1.975, -4.599, 24.304], [-7.886, -2.612, 24.05], [-5.893, -6.623, 24.151]]}, "structure_relaxed_in_r2scan": {"lattice_angstrom": [[-8.004, 5.714, 0.0], [-4.002, -11.427, 0.0], [4.42, 1.522, 41.611]], "species": ["Ga", "Ga", "Ga", "Ga", "Ga", "Ga", "Ga", "Ga", "Ga", "Ga", "Ga", "Ga", "Ga", "Ga", "Ga", "Ga", "Ga", "Ga", "Ga", "In", "In", "Ga", "In", "In", "P", "Ga", "P", "P", "P", "P", "P", "P", "P", "P", "Ga", "Ga", "Ga", "Ga", "Ga", "In", "In", "In", "In", "In", "P", "P", "P", "P", "P", "Ga", "P", "Ga", "P", "Ga", "P", "Ga", "P", "Ga", "P", "P", "In", "P", "In", "P", "In", "P", "In", "P", "In", "Ga", "P", "Ga", "P", "Ga", "P", "Ga", "P", "Ga", "P", "P", "In", "P", "In", "P", "In", "P", "In", "P", "In", "Ga", "P", "Ga", "P", "Ga", "P", "Ga", "P", "Ga", "P", "P", "In", "P", "In", "P", "In", "P", "In", "P", "In", "Ga", "P", "Ga", "P", "Ga", "P", "Ga", "P", "Ga", "P", "P", "P", "P", "P", "P", "In", "In", "In", "In", "In", "Ga", "Ga", "Ga", "Ga", "Ga", "P", "P", "P", "P", "P", "P", "P", "Ga", "P", "P", "P", "In", "In", "In", "In", "Ga", "Ga", "Ga", "Ga", "Ga", "Ga", "Ga", "Ga", "Ga", "In", "Ga", "Ga", "Ga", "Ga", "Ga", "Ga", "Ga", "Ga", "Ga", "Ga", "Ga", "Ga", "Ga", "Ga", "Ga", "Ga", "Ga", "Ga", "Ga", "Ga", "Ga", "Ga", "Ga", "Ga", "Ga", "Ga", "Ga", "Ga", "Ga", "Ga", "Ga", "Ga", "Ga", "Ga", "Ga", "Ga", "Ga", "Ga", "Ga", "Ga", "Ga", "Ga", "Ga", "Ga", "Ga", "Ga", "Ga", "Ga", "Ga", "Ga", "Ga", "Ga", "Ga", "Ga", "Ga", "Ga", "Ga", "Ga", "Ga", "Ga"], "cartesian_positions_angstrom": [[-4.395, -4.703, -16.272], [-5.88, -8.637, -15.844], [-10.265, -2.813, -16.128], [-8.297, -7.039, -15.969], [-8.12, 3.29, -15.788], [-1.412, -0.207, -15.986], [-6.396, 0.438, -16.192], [-5.558, -2.478, -15.18], [-4.357, 1.971, -14.908], [-10.061, -4.852, -14.519], [-1.546, -4.014, -14.331], [-2.982, -6.209, -14.598], [-6.834, 1.897, -14.075], [-8.053, -0.433, -14.032], [-4.004, -8.752, -14.013], [-5.469, -5.136, -13.935], [-8.206, 5.493, -13.719], [-2.902, 0.272, -13.657], [-7.886, -5.812, -13.712], [-9.928, -3.096, -12.137], [-5.855, -2.869, -12.258], [-4.161, -6.831, -12.276], [-6.189, -8.84, -12.183], [-2.046, -2.9, -12.001], [-3.906, -1.178, -12.009], [-6.11, 2.868, -11.912], [-7.984, -1.466, -11.937], [-8.156, -7.215, -11.849], [-7.984, 4.29, -11.724], [-5.98, -4.402, -10.12], [-6.006, 1.336, -10.096], [-2.017, -4.47, -10.022], [-9.993, -4.45, -9.998], [-1.98, 1.322, -9.973], [-7.991, -0.016, -10.007], [-4.012, -5.778, -10.002], [-3.976, 0.022, -9.972], [-7.981, -5.754, -9.968], [-8.012, 5.719, -9.875], [-6.003, -2.893, -8.057], [-6.003, 2.832, -8.036], [-2.015, -2.878, -8.03], [-9.986, -2.85, -8.02], [-5.998, -8.553, -7.992], [-7.982, -1.307, -8.002], [-4.015, -1.315, -8.002], [-3.996, -7.029, -7.986], [-8.005, -7.028, -7.969], [-8.008, 4.373, -7.942], [-8.004, -5.714, -6.003], [-6.003, 1.308, -6.003], [-8.004, 0.0, -6.003], [-10.005, -4.406, -6.003], [-4.002, -5.714, -6.003], [-2.001, 1.308, -6.003], [-4.002, 0.0, -6.003], [-6.003, -4.406, -6.003], [0.0, 0.0, -6.003], [-2.001, -4.406, -6.003], [-8.004, -7.021, -4.002], [-6.003, 2.857, -4.002], [-8.004, -1.308, -4.002], [-10.005, -2.857, -4.002], [-4.002, -7.021, -4.002], [-6.003, -8.57, -4.002], [-4.002, -1.308, -4.002], [-6.003, -2.857, -4.002], [-8.004, 4.406, -4.002], [-2.001, -2.857, -4.002], [-8.004, -5.714, -2.001], [-6.003, 1.308, -2.001], [-8.004, 0.0, -2.001], [-10.005, -4.406, -2.001], [-4.002, -5.714, -2.001], [-2.001, 1.308, -2.001], [-4.002, 0.0, -2.001], [-6.003, -4.406, -2.001], [0.0, 0.0, -2.001], [-2.001, -4.406, -2.001], [-8.004, -7.021, 0.0], [-6.003, 2.857, 0.0], [-8.004, -1.308, 0.0], [-10.005, -2.857, 0.0], [-4.002, -7.021, 0.0], [-6.003, -8.57, 0.0], [-4.002, -1.308, 0.0], [-6.003, -2.857, 0.0], [-8.004, 4.406, 0.0], [-2.001, -2.857, 0.0], [-8.004, -5.714, 2.001], [-6.003, 1.308, 2.001], [-8.004, 0.0, 2.001], [-10.005, -4.406, 2.001], [-4.002, -5.714, 2.001], [-2.001, 1.308, 2.001], [-4.002, 0.0, 2.001], [-6.003, -4.406, 2.001], [0.0, 0.0, 2.001], [-2.001, -4.406, 2.001], [-8.004, -7.021, 4.002], [-6.003, 2.857, 4.002], [-8.004, -1.308, 4.002], [-10.005, -2.857, 4.002], [-4.002, -7.021, 4.002], [-6.003, -8.57, 4.002], [-4.002, -1.308, 4.002], [-6.003, -2.857, 4.002], [-8.004, 4.406, 4.002], [-2.001, -2.857, 4.002], [-8.004, -5.714, 6.003], [-6.003, 1.308, 6.003], [-8.004, 0.0, 6.003], [-10.005, -4.406, 6.003], [-4.002, -5.714, 6.003], [-2.001, 1.308, 6.003], [-4.002, 0.0, 6.003], [-6.003, -4.406, 6.003], [0.0, 0.0, 6.003], [-2.001, -4.406, 6.003], [-8.011, -1.344, 7.943], [-4.027, -7.014, 8.011], [-4.009, -1.336, 7.979], [-7.989, -7.016, 7.996], [-7.999, 4.389, 7.984], [-5.985, 2.859, 8.009], [-2.001, -2.866, 8.021], [-6.007, -2.892, 8.042], [-10.03, -2.861, 8.023], [-6.012, -8.595, 8.029], [-8.006, -0.017, 9.886], [-4.006, -5.703, 10.005], [-4.02, -0.06, 9.978], [-8.006, -5.719, 9.993], [-8.004, 5.693, 9.969], [-6.002, 1.265, 9.979], [-1.998, -4.426, 10.026], [-10.01, -4.439, 10.013], [-6.025, -4.367, 10.131], [-2.012, 1.257, 10.023], [-7.978, -1.363, 11.809], [-3.973, -7.09, 11.939], [-6.1, -2.832, 11.958], [-4.134, -1.503, 11.915], [-7.987, 4.373, 11.928], [-8.012, -7.139, 11.9], [-6.031, 2.72, 12.05], [-9.979, -2.954, 12.064], [-1.982, -2.958, 12.108], [-5.982, -8.683, 12.096], [-8.489, 0.094, 13.625], [-3.306, -5.989, 13.915], [-7.863, -6.233, 14.082], [-4.202, -0.237, 13.918], [-6.642, -3.822, 14.236], [-8.307, 4.944, 14.242], [-6.251, 1.36, 14.343], [-2.146, 1.056, 14.141], [-9.304, -4.007, 14.399], [-3.903, -3.47, 14.796], [-8.907, 2.495, 14.732], [-6.486, -1.108, 15.154], [-10.164, -6.092, 15.693], [-9.496, -0.979, 15.746], [-4.067, -7.385, 16.067], [-6.223, -5.45, 16.293], [-4.531, -10.122, 16.119], [-7.734, -2.991, 16.506], [-3.842, -1.142, 16.436], [-6.419, -8.114, 15.264], [-6.125, 2.729, 16.383], [-1.913, -4.193, 16.822], [-7.897, 2.512, 18.124], [-6.018, -1.299, 17.785], [-4.059, -5.14, 17.653], [-10.222, -3.563, 16.991], [-8.114, -7.008, 17.141], [-2.079, 0.457, 17.846], [-8.364, -0.186, 18.116], [-6.066, -3.751, 18.616], [-3.889, -7.591, 18.692], [-9.921, -5.717, 18.566], [-4.077, 2.016, 18.155], [-2.304, -2.1, 18.393], [-1.744, -6.651, 20.036], [-7.81, -4.768, 20.026], [-5.94, -8.628, 19.659], [-0.068, -0.937, 19.399], [-6.056, 0.936, 19.279], [-3.805, -2.792, 20.22], [-10.244, -3.526, 20.001], [-8.316, -7.398, 20.003], [-1.944, 0.393, 20.638], [-7.931, 2.344, 20.826], [-5.98, -1.475, 20.498], [-4.189, -5.383, 20.258], [-2.037, -4.493, 21.55], [-8.057, -2.503, 21.381], [-6.131, -6.399, 21.368], [-3.681, -9.938, 21.916], [-5.713, 3.396, 21.996], [-3.796, -0.546, 21.958], [-9.887, -1.178, 22.852], [-7.842, -4.906, 22.721], [-6.016, -8.786, 22.41], [-8.229, 4.654, 22.128], [-6.117, 0.713, 22.049], [-3.807, -2.933, 22.907], [-3.833, -8.157, 23.896], [-10.116, -5.72, 23.474], [-4.001, 1.645, 23.566], [-1.764, -1.742, 23.98], [-7.465, 0.221, 24.102], [-5.602, -3.805, 24.353], [-3.539, -10.486, 25.561], [-5.668, 3.324, 24.686], [-3.523, -0.296, 25.362], [-2.022, -4.512, 24.216], [-7.874, -2.593, 24.03], [-5.939, -6.443, 24.066]]}}], "notes_on_the_results": {"notes": ["in cell 4 the thin contact has sheared, changed its structure or lost its order, as most atoms in its middle have left its crystal's sites, and the interface energy includes what that gained"]}, "run_times": ["structure search with the learned potential PET-MAD, 6 runs (171 to 244 atoms): 715 to 1,156 s each on 16 vCPUs (AMD EPYC).", "r²SCAN relaxation in our DFT code, 3 runs (219 to 244 atoms): 226 to 403 s each on 60 vCPUs (Intel Xeon).", "r²SCAN single point in our DFT code (244 atoms): 1,226 s on 60 vCPUs (Intel Xeon).", "r²SCAN single point in our DFT code, 2 runs (219 to 243 atoms): 187 to 273 s each on 60 vCPUs (Intel Xeon).", "r²SCAN relaxation in our DFT code (171 atoms): 277 s on 16 vCPUs (Intel Xeon).", "r²SCAN single point in our DFT code (171 atoms): 281 s on 16 vCPUs (Intel Xeon)."]}